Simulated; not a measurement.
{"formula": "C12H14FeN4O6", "space_group": "P-1", "property": "band gap and magnetic moments under pressure", "method": {"name": "r²SCAN+rVV10, from cells of slightly less and more volume with the shape and atoms relaxed, at 0 K", "program": "dft", "known_error": "In our tests of r²SCAN on nine mostly stiff crystals without moments, the gap's dE/d ln V was on average 1.0 eV from the measured one and its dE/dP 7 meV per GPa, though a soft crystal's error per GPa can be many times that, and those tests say nothing of a magnet's slopes."}, "notes": ["Its molecules, chains or layers are only weakly bound to one another, so the modulus, and any slope per GPa, is rough.", "The remaining notes are on the crystal's structure and ground state.", "Without a U, the gap in r²SCAN+rVV10 of a compound with moments on an open d shell can be several times too narrow.", "r²SCAN+rVV10 can choose the wrong magnetic order, or give one to a crystal that really has none."], "caution": "Some of these results are doubtful; see the notes after them.", "structure": {"cell": {"a": 5.021, "b": 6.241, "c": 12.153, "alpha": 104.09, "beta": 90.56, "gamma": 111.97}, "sites": [["Fe", "1a", 0, 0, 0], ["C", "2i", 0.0054, 0.1097, 0.7817], ["C", "2i", 0.0448, 0.1092, 0.6689], ["C", "2i", 0.1496, 0.7533, 0.1469], ["C", "2i", 0.2233, 0.8424, 0.7682], ["C", "2i", 0.2596, 0.8418, 0.6544], ["C", "2i", 0.3942, 0.6873, 0.5838], ["O", "2i", 0.172, 0.7748, 0.0448], ["O", "2i", 0.2498, 0.634, 0.1896], ["O", "2i", 0.3947, 0.2955, 0.0685], ["N", "2i", 0.0979, 0.9758, 0.8317], ["N", "2i", 0.1709, 0.9768, 0.6049], ["H", "2i", 0.0343, 0.7854, 0.3713], ["H", "2i", 0.2272, 0.5273, 0.5274], ["H", "2i", 0.3006, 0.737, 0.8088], ["H", "2i", 0.3734, 0.4461, 0.1086], ["H", "2i", 0.4627, 0.2163, 0.4706], ["H", "2i", 0.4369, 0.6799, 0.9741], ["H", "2i", 0.487, 0.373, 0.3632]], "relaxed_in": "r²SCAN+rVV10", "starting_structure": "a measured one from the Crystallography Open Database"}, "values": {"gap_slope_with_pressure_meV_per_GPa": -47.9, "gap_slope_with_log_volume_eV": 0.67, "least_direct_gap_slope_with_log_volume_eV": 0.65, "log_moment_slope_with_log_volume": -0.01, "hydrostatic_bulk_modulus_GPa": 14.0}, "ground_state": {"method": "r²SCAN+rVV10", "program": "dft", "energy_above_hull_meV_per_atom": 184, "band_gap_eV": 0.68, "magnetic_order": "antiferromagnetic"}, "notes_on_the_results": {"notes": ["With 2% less and more volume (steps of 0.02 in ln V), and the shape and atoms relaxed, in the same magnetic order, the pressure changes by +0.31 and −0.25 GPa, which is a bulk modulus of 14.0 GPa. Each 1% of volume changes a by 0.32%, b by 0.22% and c by 0.21%, and the angles too.", "The r²SCAN+rVV10 gap changes by −14 meV when squeezed and by +13 meV when stretched, so dE/d ln V is 0.67 eV and dE/dP is −47.9 meV per GPa.", "The least direct gap changes by −13 meV when squeezed and by +13 meV when stretched, so its dE/d ln V is 0.65 eV and its dE/dP is −46.5 meV per GPa.", "The integral of the spin density's size, which is 0.12 μB per atom, changes by +0.03% when squeezed and by −0.01% when stretched, so d ln m/d ln V is −0.01.", "A slope of under 1 eV in the volume is within the method's error, so even its sign is unsure.", "The remaining notes are on the crystal's structure and ground state.", "Its volume ends 8% smaller than in the measured structure from which it began. The calculation leaves out thermal and zero-point expansion."]}, "run_times": {"this_property": ["r²SCAN+rVV10 relaxation in a fixed cell, 11 runs (74 atoms, 72 k-points, spin-polarised): from 2.1 min (5 steps) to 12 min (9 steps) on 16 vCPUs, summing to 62 min.", "r²SCAN+rVV10 single point with band energies, 3 runs (74 atoms, 72 k-points, bands at 40 k-points, spin-polarised): 40 s to 2.5 min each on 16 vCPUs, summing to 5.0 min.", "Together these used 18 vCPU-hours."]}}